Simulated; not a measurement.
{"formula": "Sc4Ni3Cu2", "space_group": "C2/m", "property": "relaxed structure and formation energy", "method": {"name": "r²SCAN", "program": "dft", "known_error": "On alloys and other crystals with few anions or none in our tests, it missed measured formation enthalpies by 0.05 eV per atom and volumes by 1.5% on average. Its competing phases and elements may have used any of our builds. Put on one zero, their energies agreed within 0.13 meV per atom in nine of ten, but about one magnetic run in fifty ended in another state."}, "notes": ["A learned potential took the relaxation's first steps, and DFT finished it. No distortion of lower symmetry was looked for, except any that an order of spins or orbitals brings, so the crystal may be unstable against one.", "The hull is built from a list of measured and predicted phases of these elements, in the same method. Most of those were relaxed by a learned potential and then loosely by DFT, which in a few left the potential's cell as it was.", "In our tests the cohesive energies of 22 transition metals missed by 0.4 eV per atom on average, and a compound carries its elements' errors in proportion.", "The states at the Fermi level are averaged over about 0.1 eV.", "A label such as Sc1 counts that element's sites, in the structure's order.", "The formation energy is relative to hcp Sc (ferromagnetic in r²SCAN, unlike the real metal; the moments lower that metal by about 40 meV per Sc atom), ferromagnetic fcc Ni and fcc Cu.", "Our list of phases has no other structure of this formula, so none was compared."], "values": {"formation_energy_eV_per_atom": -0.297, "energy_above_hull_meV_per_atom": 95, "cohesive_energy_eV_per_atom": 4.5, "band_gap_eV": 0.0, "states_at_fermi_level_per_eV_per_atom": 0.7, "unenhanced_sommerfeld_coefficient_mJ_per_K2_per_mol_of_atoms": 1.65, "density_g_per_cm3": 5.67, "volume_Å3_per_atom": 15.72, "magnetic_order": "none", "dimensions_of_bonding": 3, "is_polar": false, "nearest_neighbours_Å": {"Ni–Ni": 2.34, "Sc–Ni": 2.5, "Ni–Cu": 2.54}, "neighbours": {"Sc1": "6 Ni at 2.50 to 3.01 Å, 4 Cu (2 at 2.74, 1 at 2.75 and 1 at 3.08 Å) and 4 Sc (1 at 2.96, 2 at 3.21 and 1 at 3.28 Å)", "Sc2": "4 Ni (1 at 2.60, 2 at 2.68 and 1 at 3.04 Å), 3 Cu (2 at 2.76 and 1 at 2.91 Å) and 6 Sc at 3.10 to 3.28 Å", "Ni1": "8 Sc (2 at 2.59, 4 at 2.68 and 2 at 3.04 Å)", "Ni2": "1 Ni at 2.34 Å, 6 Sc at 2.50 to 3.01 Å and 3 Cu (1 at 2.54 and 2 at 2.63 Å)", "Cu": "3 Ni (1 at 2.54 and 2 at 2.63 Å) and 7 Sc at 2.74 to 3.08 Å"}, "lowest_mixture_of_other_formulas": [{"formula": "ScNi", "space_group": "Pm-3m", "share_of_atoms": 0.667, "formation_energy_eV_per_atom": -0.466, "structure_is_from": "the Materials Project"}, {"formula": "ScCu2", "space_group": "I4/mmm", "share_of_atoms": 0.333, "formation_energy_eV_per_atom": -0.245, "structure_is_from": "the Materials Project"}], "energy_above_that_mixture_meV_per_atom": 95}, "structure": {"cell": {"a": 8.636, "b": 4.318, "c": 7.705, "beta": 100.01}, "sites": [["Sc", "4i", 0.0743, 0, 0.3407], ["Sc", "4i", 0.3563, 0, 0.1053], ["Ni", "2a", 0, 0, 0], ["Ni", "4i", 0.365, 0, 0.4447], ["Cu", "4i", 0.249, 0, 0.7254]], "relaxed_in": "r²SCAN", "before_relaxation": {"source": "a calculated one from the Alexandria database", "space_group": "C2/m", "cell": {"a": 8.72, "b": 4.331, "c": 7.787, "beta": 99.77}, "sites": [["Sc", "4i", 0.0731, 0, 0.3405], ["Sc", "4i", 0.356, 0, 0.1045], ["Ni", "2a", 0, 0, 0], ["Ni", "4i", 0.3647, 0, 0.4418], ["Cu", "4i", 0.2497, 0, 0.7268]]}}, "notes_on_the_results": {"notes": ["No lower state came from starting with parallel or opposed spins."]}, "run_times": {"relaxation_and_ground_state": ["The learned potential PET-OMat, first guess at the structure, which DFT may not use (9 atoms): 8 s on 4 vCPUs (AMD EPYC).", "r²SCAN single point, 3 runs (9 atoms): from 14 s (240 k-points, light settings) to 19 s (72 k-points, spin-polarised) on 4 vCPUs (Intel Xeon), summing to 48 s.", "r²SCAN single point, 9 runs: from 9 s (9 atoms, 240 k-points, spin-polarised, light settings) to 48 s (18 atoms, 120 k-points, spin-polarised, light settings) on 16 vCPUs, summing to 2.9 min.", "r²SCAN relaxation (9 atoms, 300 k-points, 5 steps): 16 s on 16 vCPUs (Intel Xeon).", "r²SCAN single point with band energies (9 atoms, 300 k-points, bands at 432 k-points): 12 s on 16 vCPUs (AMD EPYC).", "Together these used 58 vCPU-minutes."]}}